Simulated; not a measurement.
{"formula": "Cs2MnPo2", "space_group": "Ibam", "property": "electric field gradients and quadrupole couplings", "method": {"name": "r²SCAN+rVV10", "program": "dft", "known_error": "In our tests on 74 crystals, none a known magnet or with a U, 83 quadrupole couplings lay typically 10% from the measured ones, but small ones can be far off, and in four salts with nearly degenerate d orbitals Fe's Mössbauer splittings were mostly 1.6 to 3 times too large."}, "notes": ["The gradients are for atoms at rest. Vzz is the tensor's principal value of largest size. A coupling is the size of eQVzz/h, for the isotope's tabulated quadrupole moment Q (Stone, IAEA, INDC(NDS)-0833, 2021).", "Spin–orbit coupling is left out, which can move the gradients at and beside Po. In our tests it moved some heavy elements' by next to nothing, and Bi's in Bi₂Se₃ by over half.", "We haven't compared a gradient at Po with measurement, so the known error doesn't cover it.", "The gradients are those of the magnetic state, whose order, uneven filling of the orbitals or slight distortion can give a site a gradient or an asymmetry that the structure's symmetry forbids. Where it makes a site's atoms differ, the largest is given. An NQR line leaves out the hyperfine field of that order, which would split it.", "The remaining notes are on the crystal's structure and ground state.", "Nearly all the compounds of Po from which the hull is built are copies of like elements' compounds, so a missing competing phase is likelier than usual.", "Without spin–orbit coupling, the gap in r²SCAN+rVV10 of a compound of Pb, Bi or Po can be far wider than the real one, as it is in PbTe and Bi₂Te₃.", "With spin–orbit coupling a gap in r²SCAN+rVV10 is usually too narrow, so it needn't be nearer the real one than the gap without.", "r²SCAN+rVV10 can choose the wrong magnetic order, or give one to a crystal that really has none."], "caution": "Some of these results are doubtful; see the notes after them.", "structure": {"cell": {"a": 8.06, "b": 15.543, "c": 7.279}, "sites": [["Cs", "8j", 0.1717, 0.3557, 0], ["Mn", "4a", 0, 0, 0.25], ["Po", "8j", 0.1848, 0.1025, 0]], "relaxed_in": "r²SCAN+rVV10", "starting_structure": "a guess, made by putting other elements into another crystal's structure, with its cell estimated from like compounds, by learned potentials and a fit to DFT's volumes"}, "values": {"sites": {"Cs": {"Vzz_1e21_V_per_m2": -2.85, "asymmetry": 0.42, "isotope": "133Cs", "quadrupole_coupling_size_MHz": 0.237, "highest_NQR_line_MHz": 0.05}, "Mn": {"Vzz_1e21_V_per_m2": -0.94, "asymmetry": 0.91, "Vzz_axis": "along c", "isotope": "55Mn", "quadrupole_coupling_size_MHz": 7.48, "highest_NQR_line_MHz": 2.01}, "Po": {"Vzz_1e21_V_per_m2": -22.2, "asymmetry": 0.22}}}, "ground_state": {"method": "r²SCAN+rVV10", "program": "dft", "energy_above_hull_meV_per_atom": 0, "magnetic_order": "antiferromagnetic"}, "notes_on_the_results": {"notes": ["By Löwdin's projections, Mn's d orbitals hold 5.39 electrons, and dxy + dx²−y² − (dxz + dyz)/2 − dz² is −0.02, with z along the axis of Vzz. These counts move charge from anions to cations, so they compare only between sites with like neighbours, and to about 0.03 electron. A positive imbalance makes Vzz more positive, but uneven p orbitals, which aren't counted, often outweigh it.", "Where the asymmetry is near 1, Vzz's sign and axis say little."]}, "run_times": {"this_property": ["r²SCAN+rVV10 single point with electric field gradients (10 atoms, 96 k-points, spin-polarised): 45 s on 16 vCPUs (Intel Xeon).", "r²SCAN+rVV10 single point (10 atoms, 96 k-points, spin-polarised): 36 s on 16 vCPUs (AMD EPYC).", "Together these used 22 vCPU-minutes."]}}